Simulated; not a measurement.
{"material": "LaSi₂ on InP(110)", "family": "semiconductors under one contact", "design": {"semiconductor": "InP", "face": "(110)", "contact": "LaSi2"}, "name": "LaSi₂ on InP(110)", "semiconductor": "InP", "semiconductor_face": "(110)", "contact": "LaSi2", "contact_structure": "ThSi₂ type", "contact_space_group": "I4_1/amd", "spin": "none, so any magnetic order is left out", "terminating_element": null, "segregated_element": null, "method": "Periodic cells of alternating semiconductor and contact, each with two interfaces and its own orientation of the contact, which takes the strain. The learned potential PET-MAD chose each cell's endings and arrangement. Our DFT code then relaxed all but the semiconductor's middle in r²SCAN (PAW, 480 eV). A barrier joins r²SCAN's Fermi level to the bulk's HSE06 band edges through the electrostatic potential in that middle, with spin–orbit coupling in the valence edge. It and the interface energy are means of the cell's two interfaces. The interface energy is against the bulk semiconductor and the strained contact, whose strain energy is the learned potential's, at the chemical potentials given, which are in the middle of any range that is left free, and against the pure element for any added atoms. That with no reservoir has each cell at the potentials that favour it least, of those that the two crystals allow. A relaxation has settled once its forces are under 0.12 eV/Å and the next step promises under 0.03 eV, or once they are under 0.35 eV/Å and two steps have gained under 0.03 eV.", "check_against_measurements": {"summary": "The calculated electron barriers were compared with 84 published values, for cleanly laid metals and a few silicides on 16 semiconductors, and their difference between two semiconductors under one contact was 0.42 eV off (root mean square), or 0.38 eV without two partly finished cases. Diamond, SiC, GaN and ZnO were then set aside, as their barriers had been 0.6 to 1.2 eV off in separate checks of changing the contact, and on the other eleven it was 0.30 eV off, against 0.58 eV for predicting none, with barriers that were 0.16 eV too low on average, and nearly 0.4 eV on ZnS, ZnTe and CdTe. The difference between two contacts on one III–V crystal was worse than predicting none, and so was that between two nitrides or other such compounds on Si or Ge. On Ge, counting a later comparison, six of the seven contacts that were calculated under 0.35 eV measure 0.49 to 0.60. The ordered alloys, InAs, GaSb, AlSb, AlP, BP, BAs, BeTe, CdSe, the polar faces of CdS, compound contacts on any of these but Si and Ge, hole barriers, interface energies and the effect of changing the face are unchecked.", "properties": {"electron barrier": {"bar": "missed, with an error in a change of 0.42 eV, against a bar of 0.40 and 1.50 for predicting no change, once two partly finished cases are counted", "least_change_taken_as_resolved": "0.45 eV"}}, "failed": {"a barrier's change between two contacts on one III–V crystal": "an error in a change of 0.22 eV, against a bar of 0.40 and 0.17 for predicting no change", "a barrier's change between two nitrides or other such compounds on Si or Ge": "an error in a change of 0.36 eV, against a bar of 0.40 and 0.26 for predicting no change"}}, "notes": ["every interface is clean and at 0 K; the search lets the outer 3 to 4 Å of each crystal mix, which for a reactive metal can take up most or all of the contact, as that may be only 11 Å thick", "the search is short and can miss the lowest arrangement, and the barriers have no image lowering or band bending", "the k-mesh is shifted to leave out the zone's centre, so states at a band's very edge aren't sampled; a negative barrier means that the Fermi level lies in the band, and its size is rough", "VASP supplied the band edges' small steps from the k-mesh to the true extrema, and the spin–orbit shift"], "caution": "Some of these results are doubtful; see the notes after them.", "electron_barrier_eV": 0.24, "hole_barrier_eV": 1.09, "hse06_band_gap_eV": 1.34, "interface_energy_J_per_m2": -0.52, "interface_energy_with_no_reservoir_J_per_m2": 0.49, "values_are": "means over the cells", "cells_without_a_result": 0, "barrier_standard_error_eV": 0.14, "barrier_standard_error_is": "from the 0.14 eV by which such a contact's cells usually scatter", "chemical_potentials_against_the_elements_eV": {"In": -0.38, "P": -0.38, "La": -1.06, "Si": -0.53}, "cells": [{"contact_face": "(001)", "contact_strains_percent": [1.2, -4.6], "area_angstrom2": 73.9, "formula": "In36La28P38Si40", "electron_barrier_eV": 0.24, "hole_barrier_eV": 1.09, "interface_energy_J_per_m2": -0.52, "rough_electron_barriers_at_the_semiconductors_upper_and_lower_faces_from_the_field_in_its_middle_eV": [0.35, 0.14], "depth_of_the_deepest_atom_whose_bonding_differs_from_the_bulks_angstrom": 4.0, "k_mesh": [4, 2, 1], "largest_force_eV_per_angstrom": 0.076, "relaxation_settled": true, "thickest_mixed_layer_angstrom": 3.1, "contact_atoms": 68, "contact_atoms_over_3.6_angstrom_from_the_semiconductors": 51, "structure_from_the_learned_potential": {"lattice_angstrom": [[0.0, 5.904, 0.0], [-12.523, 0.0, 0.0], [-0.599, -0.796, 47.154]], "species": ["Si", "Si", "Si", "Si", "Si", "Si", "Si", "Si", "La", "La", "La", "La", "P", "P", "In", "In", "In", "P", "La", "La", "In", "P", "P", "In", "P", "P", "P", "In", "In", "In", "In", "In", "In", "P", "P", "P", "In", "In", "In", "P", "P", "P", "In", "In", "In", "P", "P", "P", "In", "In", "In", "P", "P", "P", "In", "In", "In", "P", "P", "P", "In", "In", "In", "P", "P", "P", "P", "P", "In", "In", "In", "P", "In", "In", "P", "P", "P", "In", "In", "P", "In", "La", "P", "La", "In", "In", "P", "P", "P", "P", "La", "La", "La", "La", "Si", "Si", "Si", "Si", "Si", "Si", "Si", "Si", "La", "La", "La", "La", "Si", "Si", "Si", "Si", "Si", "Si", "Si", "Si", "La", "La", "La", "La", "Si", "Si", "Si", "Si", "Si", "Si", "Si", "Si", "La", "La", "La", "La", "Si", "Si", "Si", "Si", "Si", "Si", "Si", "Si", "La", "La", "La", "La"], "cartesian_positions_angstrom": [[-4.721, 4.029, -16.149], [-1.75, 0.964, -16.122], [-8.091, 1.035, -16.105], [-11.006, 3.981, -16.075], [-6.391, 2.541, -15.233], [-0.129, 2.443, -15.163], [-9.522, 5.438, -14.811], [-3.23, 5.466, -14.83], [-6.387, 5.514, -13.908], [-0.097, 5.376, -13.792], [-3.276, 2.514, -13.7], [-9.559, 2.472, -13.61], [-6.429, 2.609, -13.056], [-0.174, 2.408, -12.975], [-4.359, 5.75, -11.095], [-7.778, 0.151, -11.037], [-10.712, 4.793, -10.922], [-3.355, 2.177, -10.814], [-6.147, 3.031, -10.228], [-0.512, 1.811, -10.15], [-9.636, 2.162, -9.881], [-0.546, 4.768, -9.547], [-8.559, 4.437, -9.203], [-2.937, 3.822, -8.852], [-6.237, 1.576, -7.466], [-10.493, 1.538, -7.431], [-2.092, 1.638, -7.38], [-4.175, 0.075, -7.291], [-0.009, 5.885, -7.261], [-8.336, 0.106, -7.203], [-10.436, 2.952, -5.218], [-6.262, 2.952, -5.218], [-2.087, 2.952, -5.218], [0.0, 4.428, -5.218], [-8.349, 4.428, -5.218], [-4.174, 4.428, -5.218], [-8.349, 0.0, -3.131], [-4.174, 0.0, -3.131], [0.0, 0.0, -3.131], [-10.436, 1.476, -3.131], [-6.262, 1.476, -3.131], [-2.087, 1.476, -3.131], [-6.262, 2.952, -1.044], [-2.087, 2.952, -1.044], [-10.436, 2.952, -1.044], [-8.349, 4.428, -1.044], [-4.174, 4.428, -1.044], [0.0, 4.428, -1.044], [-4.174, 0.0, 1.044], [0.0, 0.0, 1.044], [-8.349, 0.0, 1.044], [-6.262, 1.476, 1.044], [-2.087, 1.476, 1.044], [-10.436, 1.476, 1.044], [-2.087, 2.952, 3.131], [-10.436, 2.952, 3.131], [-6.262, 2.952, 3.131], [-4.174, 4.428, 3.131], [0.0, 4.428, 3.131], [-8.349, 4.428, 3.131], [0.0, 0.0, 5.218], [-8.349, 0.0, 5.218], [-4.174, 0.0, 5.218], [-2.087, 1.476, 5.218], [-10.436, 1.476, 5.218], [-6.262, 1.476, 5.218], [-0.004, 4.349, 7.224], [-8.356, 4.393, 7.253], [-6.256, 2.974, 7.289], [-2.134, 2.955, 7.315], [-10.433, 2.899, 7.328], [-4.181, 4.51, 7.449], [-8.318, 5.84, 9.328], [-0.007, 5.7, 9.355], [-10.457, 1.327, 9.351], [-6.387, 1.706, 9.462], [-1.963, 1.5, 9.463], [-4.328, 0.284, 9.497], [-0.61, 3.356, 11.046], [-8.432, 4.391, 11.503], [-10.42, 2.22, 11.784], [-5.416, 3.218, 12.034], [-4.925, 0.19, 12.22], [-2.101, 0.394, 12.319], [-7.658, 0.771, 12.492], [-10.708, 5.102, 12.745], [-2.449, 3.327, 12.782], [-5.534, 3.164, 14.96], [-8.652, 0.082, 14.998], [-2.166, 0.275, 15.131], [-5.401, 0.212, 15.651], [-2.402, 3.22, 15.701], [-8.487, 3.082, 15.803], [-11.653, 0.219, 15.866], [-11.672, 3.173, 16.874], [-5.427, 3.154, 17.161], [-8.536, 0.116, 17.197], [-2.263, 0.317, 17.296], [-6.986, 1.648, 18.175], [-3.875, 4.692, 18.182], [-10.165, 4.562, 18.173], [-0.638, 1.787, 18.208], [-0.69, 4.656, 19.403], [-10.115, 1.678, 19.374], [-6.986, 4.618, 19.408], [-3.868, 1.732, 19.421], [-0.713, 1.693, 20.562], [-10.11, 4.638, 20.544], [-6.991, 1.68, 20.54], [-3.848, 4.67, 20.543], [-2.273, 3.191, 21.686], [-11.665, 0.218, 21.691], [-8.566, 3.148, 21.686], [-5.424, 0.219, 21.688], [-2.281, 0.231, 22.867], [-11.677, 3.171, 22.87], [-8.557, 0.21, 22.863], [-5.421, 3.175, 22.861], [-2.288, 3.181, 24.045], [-11.682, 0.218, 24.05], [-8.553, 3.169, 24.047], [-5.422, 0.225, 24.046], [-3.855, 1.703, 25.171], [-0.723, 4.647, 25.18], [-10.115, 1.693, 25.178], [-6.986, 4.65, 25.173], [-3.852, 4.658, 26.352], [-0.725, 1.696, 26.364], [-10.121, 4.649, 26.366], [-6.988, 1.706, 26.358], [-3.843, 1.706, 27.529], [-0.719, 4.64, 27.541], [-10.127, 1.697, 27.536], [-6.988, 4.666, 27.534], [-5.425, 3.173, 28.652], [-2.278, 0.224, 28.669], [-11.701, 3.143, 28.695], [-8.548, 0.256, 28.681], [-5.39, 0.228, 29.819], [-2.293, 3.171, 29.836], [-11.666, 0.192, 29.846], [-8.602, 3.217, 29.822]]}, "structure_relaxed_in_r2scan": {"lattice_angstrom": [[0.0, 5.904, 0.0], [-12.523, 0.0, 0.0], [-0.579, -0.787, 47.123]], "species": ["Si", "Si", "Si", "Si", "Si", "Si", "Si", "Si", "La", "La", "La", "La", "P", "P", "In", "In", "In", "P", "La", "La", "In", "P", "P", "In", "P", "P", "P", "In", "In", "In", "In", "In", "In", "P", "P", "P", "In", "In", "In", "P", "P", "P", "In", "In", "In", "P", "P", "P", "In", "In", "In", "P", "P", "P", "In", "In", "In", "P", "P", "P", "In", "In", "In", "P", "P", "P", "P", "P", "In", "In", "In", "P", "In", "In", "P", "P", "P", "In", "In", "P", "In", "La", "P", "La", "In", "In", "P", "P", "P", "P", "La", "La", "La", "La", "Si", "Si", "Si", "Si", "Si", "Si", "Si", "Si", "La", "La", "La", "La", "Si", "Si", "Si", "Si", "Si", "Si", "Si", "Si", "La", "La", "La", "La", "Si", "Si", "Si", "Si", "Si", "Si", "Si", "Si", "La", "La", "La", "La", "Si", "Si", "Si", "Si", "Si", "Si", "Si", "Si", "La", "La", "La", "La"], "cartesian_positions_angstrom": [[-4.754, 4.037, -16.154], [-1.746, 0.964, -16.123], [-8.104, 1.02, -16.102], [-11.036, 3.982, -16.06], [-6.398, 2.521, -15.234], [-0.153, 2.459, -15.148], [-9.553, 5.429, -14.823], [-3.248, 5.482, -14.874], [-6.381, 5.51, -13.918], [-0.141, 5.387, -13.783], [-3.29, 2.534, -13.677], [-9.593, 2.454, -13.539], [-6.413, 2.594, -13.067], [-0.185, 2.432, -12.966], [-4.343, 5.737, -11.107], [-7.812, 0.158, -11.066], [-10.705, 4.729, -10.922], [-3.362, 2.162, -10.779], [-6.141, 3.013, -10.199], [-0.509, 1.851, -10.07], [-9.564, 2.128, -9.859], [-0.58, 4.818, -9.61], [-8.579, 4.455, -9.211], [-2.956, 3.852, -8.826], [-6.252, 1.59, -7.449], [-10.505, 1.532, -7.432], [-2.075, 1.638, -7.379], [-4.179, 0.117, -7.256], [-0.003, 5.846, -7.287], [-8.352, 0.104, -7.208], [-10.436, 2.952, -5.218], [-6.262, 2.952, -5.218], [-2.087, 2.952, -5.218], [0.0, 4.428, -5.218], [-8.349, 4.428, -5.218], [-4.174, 4.428, -5.218], [-8.349, 0.0, -3.131], [-4.174, 0.0, -3.131], [0.0, 0.0, -3.131], [-10.436, 1.476, -3.131], [-6.262, 1.476, -3.131], [-2.087, 1.476, -3.131], [-6.262, 2.952, -1.044], [-2.087, 2.952, -1.044], [-10.436, 2.952, -1.044], [-8.349, 4.428, -1.044], [-4.174, 4.428, -1.044], [0.0, 4.428, -1.044], [-4.174, 0.0, 1.044], [0.0, 0.0, 1.044], [-8.349, 0.0, 1.044], [-6.262, 1.476, 1.044], [-2.087, 1.476, 1.044], [-10.436, 1.476, 1.044], [-2.087, 2.952, 3.131], [-10.436, 2.952, 3.131], [-6.262, 2.952, 3.131], [-4.174, 4.428, 3.131], [0.0, 4.428, 3.131], [-8.349, 4.428, 3.131], [0.0, 0.0, 5.218], [-8.349, 0.0, 5.218], [-4.174, 0.0, 5.218], [-2.087, 1.476, 5.218], [-10.436, 1.476, 5.218], [-6.262, 1.476, 5.218], [-0.005, 4.352, 7.224], [-8.363, 4.39, 7.248], [-6.264, 2.971, 7.305], [-2.122, 2.942, 7.327], [-10.44, 2.892, 7.34], [-4.181, 4.502, 7.448], [-8.334, 5.82, 9.334], [-0.035, 5.684, 9.378], [-10.469, 1.31, 9.356], [-6.412, 1.712, 9.491], [-1.947, 1.532, 9.493], [-4.329, 0.3, 9.477], [-0.523, 3.377, 11.111], [-8.401, 4.374, 11.511], [-10.325, 2.267, 11.777], [-5.368, 3.221, 12.044], [-4.981, 0.194, 12.258], [-2.161, 0.414, 12.324], [-7.647, 0.814, 12.453], [-10.628, 5.154, 12.773], [-2.453, 3.357, 12.745], [-5.497, 3.164, 14.986], [-8.626, 0.121, 15.016], [-2.186, 0.259, 15.152], [-5.377, 0.212, 15.612], [-2.375, 3.236, 15.706], [-8.496, 3.09, 15.774], [-11.651, 0.23, 15.868], [-11.692, 3.181, 16.91], [-5.434, 3.17, 17.174], [-8.558, 0.113, 17.209], [-2.269, 0.334, 17.313], [-6.991, 1.639, 18.161], [-3.864, 4.683, 18.179], [-10.167, 4.551, 18.183], [-0.635, 1.795, 18.224], [-0.679, 4.665, 19.413], [-10.129, 1.669, 19.379], [-7.009, 4.616, 19.408], [-3.865, 1.734, 19.435], [-0.726, 1.681, 20.562], [-10.104, 4.642, 20.532], [-7.002, 1.684, 20.499], [-3.853, 4.671, 20.516], [-2.263, 3.196, 21.7], [-11.654, 0.219, 21.704], [-8.575, 3.152, 21.694], [-5.436, 0.223, 21.686], [-2.286, 0.228, 22.862], [-11.668, 3.169, 22.879], [-8.553, 0.218, 22.856], [-5.436, 3.181, 22.831], [-2.278, 3.17, 24.022], [-11.682, 0.215, 24.02], [-8.562, 3.181, 24.016], [-5.425, 0.231, 24.002], [-3.861, 1.707, 25.172], [-0.732, 4.648, 25.181], [-10.107, 1.691, 25.2], [-6.982, 4.65, 25.156], [-3.843, 4.658, 26.33], [-0.712, 1.697, 26.34], [-10.121, 4.649, 26.357], [-7.001, 1.706, 26.316], [-3.84, 1.712, 27.49], [-0.713, 4.647, 27.507], [-10.13, 1.708, 27.512], [-6.992, 4.669, 27.485], [-5.431, 3.174, 28.633], [-2.271, 0.232, 28.66], [-11.698, 3.153, 28.702], [-8.548, 0.252, 28.671], [-5.394, 0.232, 29.774], [-2.293, 3.18, 29.806], [-11.669, 0.198, 29.82], [-8.591, 3.224, 29.795]]}}], "notes_on_the_results": {"notes": ["in its cell the two crystals have mixed, so the interface isn't abrupt: the barrier there is that of the mixed layer found, and not of the contact's own crystal and face, and the interface energy includes the heat of that reaction, as far as this thin cell and short search let it go", "the search could add or remove atoms at the chemical potentials given, as if from a reservoir, and the interface energy includes what that gained; had the two crystals been their only source, with pure elements left over, the same cells would give 0.49 J/m², or less if those elements reacted in turn"]}, "run_times": ["structure search with the learned potential PET-MAD (142 atoms): 747 s on 16 vCPUs (AMD EPYC).", "r²SCAN relaxation in our DFT code (142 atoms): 166 s on 16 vCPUs (AMD EPYC).", "r²SCAN single point in our DFT code (142 atoms): 1,775 s on 16 vCPUs (Intel Xeon)."]}